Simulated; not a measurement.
{"formula": "Sc7Mg", "space_group": "I4mm", "property": "Bader charges", "method": {"name": "r²SCAN, with Bader's analysis of the density", "program": "our DFT code", "known_error": "In our tests on over 100 crystals, our DFT code's and VASP's mean charges of an element differed by 0.01 e in the median, and by about 0.3 e at most, in perchlorates, where our DFT code's match a calculation with all the electrons."}, "notes": ["A Bader charge is not an oxidation state: in a salt it's usually smaller, and in an alloy it also counts how the atoms share the space.", "Our own script averages the atoms' charges, and gives any maximum of the density on a bond between two like atoms of a non-metal or metalloid to those atoms.", "The remaining notes are on the crystal's structure and ground state.", "r²SCAN can give a metal moments that are too large, or that the real one lacks, and can choose the wrong order."], "caution": "Some of these results are doubtful; see the notes after them.", "structure": {"cell": {"a": 6.757, "c": 8.735}, "sites": [["Sc", "2a", 0, 0, 0], ["Sc", "4b", 0, 0.5, 0.0004], ["Sc", "8c", 0.2472, 0.2472, 0.2549], ["Mg", "2a", 0, 0, 0.5046]], "relaxed_in": "r²SCAN", "starting_structure": "a calculated one from the Alexandria database"}, "values": {"mean_charges_e": null}, "ground_state": {"method": "r²SCAN", "program": "our DFT code", "energy_above_hull_meV_per_atom": 79, "magnetic_order": "antiferromagnetic"}, "notes_on_the_results": {"notes": ["A run for this analysis departs from the ground state's: a moment differs by 0.62 μB. So one of the two isn't converged, or they are in different states. For that reason its figures, which follow, don't count as the crystal's values.", "Bader charges, in e, as each element's mean: Mg −1.10.", "The density has maxima away from the nuclei, whose 1.59 electrons per formula unit belong to no atom.", "Some are so faint that a small change of the density could remove them. Sc has +0.38 e with them and about +0.16 without, so its charge is not settled.", "The atoms' regions have mean volumes, in Å³, of: Sc 22.2 and Mg 31.0. They leave out 7% of the cell, where the density is under 0.001 electrons per bohr³ or belongs to no atom.", "The remaining notes are on the crystal's structure and ground state.", "The crystal's structure is within 0.1 Å of space group I4/mmm.", "The crystal's relaxation began in space group Fm-3m with 8 atoms in the primitive cell, and didn't keep that symmetry.", "Against the structure on which the magnetic orders were first compared, the lowest one's relaxation strains the crystal by up to 6.2%."]}, "run_times": {"this_property": ["Our DFT code, r²SCAN single point with Bader charges, 2 runs (16 atoms, 216 k-points, spin-polarised): 3.0 to 3.1 min each on 16 vCPUs (AMD EPYC)."]}}